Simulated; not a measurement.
{"material": "amorphous Sc₀.₇La₀.₃O₁.₅ on monolayer WS₂", "family": "amorphous insulators on monolayer channels", "design": {"channel": "WS2", "host": "Sc", "guest": "La", "share": 0.3, "nitrogen": 0}, "what": "one periodic stack of amorphous Sc₀.₇La₀.₃O₁.₅ and monolayer WS₂, with two interfaces", "formula": "La13Sc31W12H8O70S24", "method": "A stack is periodic, with one perfect trigonal prismatic sheet of 12 formula units between the two faces of a film of the insulator. The film was melted and quenched alone by the learned potential PET-MAD, with every mass set to 25 u, and four hydrogens on each face, which extra anions balance (two H₂O in an oxide). Restraints kept it within 21 Å, the anions apart, and each hydrogen on an anion near its face. That potential, with D3's dispersion, laid the sheet on the film and set the stack's height. Then r²SCAN+rVV10 relaxed its atoms for up to about eight steps at Γ, and r²SCAN at one other k-point lined up the sheet and the film's middle by the potentials at their atoms. The insulator's edges are medians over 6 cells of the glass alone, which PET-MAD quenched and r²SCAN relaxed. They are from PBE0 with 1/ε∞ of exact exchange, in one snapshot of PET-MAD's zero-point and 300 K vibrations. The sheet is cut from the 2H crystal, as r²SCAN+rVV10 relaxes that. Its edges are the free sheet's in HSE06, each moved as spin–orbit coupling moves r²SCAN's. The code is our DFT code, but for the crystal, the spin–orbit shifts and the glass's ε∞, which are VASP's.", "check_against_measurements": {"summary": "This method failed its check, against 20 barriers for holes by photoemission on MoS₂ and WS₂ of one or more layers. A change of insulator was 1.31 eV off (root mean square), where 0.5 was allowed and predicting no change gives 1.28. The values were 1.0 eV off, and the worst, one each of TiO₂ and ZnO, 2.5 eV. Three changes of channel on silica were 0.95 eV off, against 0.57. Six conduction edges by internal photoemission were from 0.4 eV too low to 1.4 eV too high. These figures are from before hydrogen was tethered to the anions in the melt. The channel's gap, which the barrier for electrons subtracts, is unchecked, as are the density, the permittivity and the bonds.", "properties": {}}, "caveats": ["The barriers rest on the dipoles of the film's faces, which the potential and the assumed amount of hydrogen set, and the standard errors leave that out. The potential feels no long-range field, and nothing keeps a film unpolarised. So a stack's barriers are for the film's middle, between faces whose own can differ by 2 eV. An insulator that is grown on a sheet may meet it quite differently, and its screening of the sheet's gap isn't included.", "A stack has a gap if r²SCAN gives it over 0.3 eV at its one k-point. The others are averaged in, and the mean is unsound if they are the majority.", "By our own rule, a cell is partly crystallised if its cations' strongest Bragg peak is over half a perfect crystal's. Glassy ones have 0.15 to 0.4 of it, and some lie between.", "The hybrid's gaps of these glasses can miss those of real films by about 2 eV either way. Silica's is 9.9 eV against a measured 8.9 (Afanas'ev and Stesmans, 2000).", "The quick quench leaves defects in some films, such as molecules of water, or silicon with under four anions."], "this_stack": {"electron_barrier_ev": 3.518, "hole_barrier_ev": 0.131, "r2scan_gap_at_one_k_point_ev": 1.396}, "mean_of_all_stacks": {"electron_barrier_ev": 3.158, "hole_barrier_ev": 0.491, "percent_with_a_gap": 100.0}, "partly_crystallised": false, "strongest_bragg_peak_of_the_cations": 0.254, "closest_pair_across_without_hydrogen": {"atoms": "S–O", "angstrom": 2.88}, "hydrogens_on_no_anion": 0, "oxygens_with_two_or_more_hydrogens": 0, "quench_ps": 15.0, "structure_from_learned_potential": {"lattice_angstrom": [[10.97, 0.0, 0.0], [-5.485, 9.5, 0.0], [0.0, 0.0, 22.398]], "sites_fractional": [["W", 0.1761, 0.6378, 0.0703], ["S", 0.8427, 0.3055, 0.0005], ["S", 0.847, 0.3078, 0.1408], ["W", 0.3452, 0.9737, 0.072], ["S", 0.0109, 0.6388, 0.0001], ["S", 0.0118, 0.6397, 0.1405], ["W", 0.1794, 0.1404, 0.0689], ["S", 0.8452, 0.807, 0.0004], ["S", 0.846, 0.8071, 0.1398], ["W", 0.3457, 0.4723, 0.0687], ["S", 0.0112, 0.1388, 0.9993], ["S", 0.013, 0.1421, 0.1382], ["W", 0.5141, 0.8068, 0.0721], ["S", 0.1782, 0.474, 0.9992], ["S", 0.1787, 0.4707, 0.1379], ["W", 0.5116, 0.3068, 0.0704], ["S", 0.179, 0.9712, 0.0004], ["S", 0.1772, 0.9742, 0.1399], ["W", 0.679, 0.6393, 0.0697], ["S", 0.3462, 0.3061, 0.9986], ["S", 0.3439, 0.3065, 0.1393], ["W", 0.8455, 0.9735, 0.0706], ["S", 0.5135, 0.6421, 0.0004], ["S", 0.5114, 0.6373, 0.1391], ["W", 0.6787, 0.1402, 0.0722], ["S", 0.3464, 0.8041, 0.0046], ["S", 0.3435, 0.8051, 0.141], ["W", 0.8449, 0.4727, 0.0705], ["S", 0.5123, 0.1391, 0.0021], ["S", 0.511, 0.1409, 0.1419], ["W", 0.0118, 0.8056, 0.0702], ["S", 0.6789, 0.4728, 0.0001], ["S", 0.6787, 0.4736, 0.1401], ["W", 0.0107, 0.3064, 0.0689], ["S", 0.6792, 0.9743, 0.0026], ["S", 0.6801, 0.9734, 0.1418], ["O", 0.1153, 0.7162, 0.7567], ["La", 0.2643, 0.9575, 0.7479], ["Sc", 0.7241, 0.2978, 0.4462], ["O", 0.4724, 0.009, 0.4071], ["Sc", 0.6499, 0.3063, 0.5801], ["Sc", 0.6481, 0.9757, 0.8088], ["O", 0.3644, 0.5441, 0.8396], ["Sc", 0.6788, 0.3318, 0.8057], ["O", 0.9665, 0.8893, 0.5253], ["O", 0.3263, 0.4877, 0.3339], ["Sc", 0.5839, 0.774, 0.4809], ["O", 0.9519, 0.6792, 0.6128], ["O", 0.6076, 0.1388, 0.8555], ["O", 0.9023, 0.7512, 0.8567], ["O", 0.7432, 0.9711, 0.4609], ["La", 0.184, 0.5653, 0.2705], ["O", 0.6924, 0.8709, 0.325], ["La", 0.7174, 0.646, 0.5957], ["O", 0.761, 0.8746, 0.798], ["Sc", 0.8768, 0.9016, 0.3113], ["Sc", 0.7426, 0.1593, 0.6778], ["O", 0.5313, 0.2731, 0.4149], ["Sc", 0.761, 0.5955, 0.4352], ["Sc", 0.1168, 0.1609, 0.7004], ["O", 0.1886, 0.6411, 0.3669], ["La", 0.2855, 0.3297, 0.542], ["O", 0.4301, 0.2415, 0.5636], ["O", 0.4506, 0.8416, 0.5093], ["O", 0.4029, 0.5713, 0.6063], ["O", 0.1133, 0.3255, 0.4062], ["Sc", 0.7381, 0.5298, 0.3038], ["O", 0.5831, 0.4254, 0.8475], ["O", 0.9724, 0.0588, 0.3729], ["O", 0.2503, 0.0454, 0.842], ["O", 0.1965, 0.8856, 0.371], ["O", 0.2101, 0.6236, 0.4857], ["O", 0.2528, 0.0884, 0.6666], ["O", 0.3896, 0.4909, 0.4648], ["La", 0.6811, 0.6391, 0.7981], ["Sc", 0.3174, 0.6773, 0.5674], ["O", 0.3901, 0.6466, 0.7253], ["O", 0.8983, 0.4181, 0.8531], ["O", 0.4043, 0.838, 0.6251], ["O", 0.6281, 0.4324, 0.6413], ["Sc", 0.5275, 0.6637, 0.3258], ["O", 0.5657, 0.1388, 0.6377], ["O", 0.1873, 0.7046, 0.8685], ["O", 0.542, 0.8495, 0.8814], ["O", 0.4107, 0.8837, 0.7932], ["O", 0.8253, 0.4657, 0.3847], ["O", 0.429, 0.7198, 0.261], ["O", 0.1141, 0.4673, 0.7448], ["La", 0.1198, 0.9125, 0.5958], ["Sc", 0.9691, 0.2879, 0.5789], ["La", 0.0816, 0.9618, 0.4363], ["O", 0.9555, 0.556, 0.2857], ["O", 0.9527, 0.9729, 0.6325], ["Sc", 0.8356, 0.9302, 0.7095], ["Sc", 0.5677, 0.9883, 0.5723], ["O", 0.6896, 0.6757, 0.4922], ["Sc", 0.2719, 0.6548, 0.7927], ["O", 0.1307, 0.5345, 0.6074], ["O", 0.5617, 0.0097, 0.2912], ["Sc", 0.0278, 0.6801, 0.3637], ["O", 0.0273, 0.9661, 0.7466], ["Sc", 0.8583, 0.9799, 0.5544], ["La", 0.4372, 0.121, 0.3258], ["Sc", 0.6311, 0.975, 0.3796], ["Sc", 0.4503, 0.2653, 0.6744], ["O", 0.3022, 0.2268, 0.3331], ["Sc", 0.1222, 0.2373, 0.3257], ["Sc", 0.9902, 0.6428, 0.8337], ["O", 0.477, 0.7529, 0.4007], ["O", 0.9093, 0.3304, 0.4927], ["Sc", 0.4164, 0.1301, 0.4854], ["Sc", 0.9311, 0.1817, 0.4411], ["O", 0.115, 0.2208, 0.8004], ["La", 0.3502, 0.3048, 0.8211], ["O", 0.8149, 0.5401, 0.7719], ["Sc", 0.5282, 0.7692, 0.6678], ["O", 0.9775, 0.6987, 0.4495], ["O", 0.669, 0.6478, 0.2593], ["O", 0.6463, 0.8325, 0.5769], ["O", 0.606, 0.1563, 0.5142], ["O", 0.4858, 0.2245, 0.7568], ["Sc", 0.4087, 0.3652, 0.3991], ["La", 0.9499, 0.529, 0.6926], ["O", 0.0415, 0.0547, 0.2637], ["O", 0.7892, 0.1041, 0.5948], ["La", 0.982, 0.9942, 0.8469], ["Sc", 0.2522, 0.4759, 0.677], ["Sc", 0.3127, 0.8236, 0.4352], ["Sc", 0.8479, 0.3435, 0.3148], ["O", 0.0216, 0.332, 0.285], ["O", 0.7802, 0.1928, 0.3834], ["O", 0.602, 0.5356, 0.368], ["O", 0.8444, 0.357, 0.617], ["O", 0.7402, 0.4567, 0.5071], ["O", 0.2786, 0.1924, 0.4594], ["O", 0.2532, 0.9315, 0.4998], ["Sc", 0.9618, 0.2766, 0.789], ["La", 0.9883, 0.5648, 0.5262], ["O", 0.6658, 0.3269, 0.2857], ["Sc", 0.2563, 0.5282, 0.4156], ["O", 0.133, 0.2913, 0.6272], ["O", 0.0182, 0.1681, 0.5196], ["O", 0.6513, 0.9584, 0.7113], ["O", 0.9241, 0.1523, 0.713], ["O", 0.3267, 0.3433, 0.7118], ["O", 0.6897, 0.7252, 0.69], ["O", 0.8401, 0.118, 0.8447], ["O", 0.7957, 0.2911, 0.7455], ["La", 0.3633, 0.9311, 0.8879], ["O", 0.8764, 0.7386, 0.3494], ["H", 0.6243, 0.0206, 0.2588], ["H", 0.0795, 0.0587, 0.2247], ["H", 0.4721, 0.8219, 0.263], ["H", 0.6419, 0.648, 0.2184], ["H", 0.3847, 0.5803, 0.8797], ["H", 0.6874, 0.1572, 0.8805], ["H", 0.9057, 0.393, 0.8936], ["H", 0.6004, 0.8488, 0.9132]]}, "structure_after_r2scan": {"lattice_angstrom": [[10.97, 0.0, 0.0], [-5.485, 9.5, 0.0], [0.0, 0.0, 22.398]], "sites_fractional": [["W", 0.1925, 0.6413, 0.0709], ["S", 0.8584, 0.3081, 0.0008], ["S", 0.8622, 0.3099, 0.1412], ["W", 0.3612, 0.976, 0.0717], ["S", 0.0267, 0.6415, 0.0004], ["S", 0.0269, 0.642, 0.1413], ["W", 0.1945, 0.1435, 0.0701], ["S", 0.862, 0.8103, 0.0005], ["S", 0.862, 0.8094, 0.1407], ["W", 0.3616, 0.4753, 0.0693], ["S", 0.0272, 0.1418, 0.9995], ["S", 0.0289, 0.1457, 0.1398], ["W", 0.5293, 0.8093, 0.0722], ["S", 0.194, 0.4767, 0.9994], ["S", 0.1943, 0.473, 0.139], ["W", 0.528, 0.3098, 0.0706], ["S", 0.1938, 0.9748, 0.0009], ["S", 0.1939, 0.9767, 0.1409], ["W", 0.6953, 0.6423, 0.0701], ["S", 0.3618, 0.3089, 0.9993], ["S", 0.361, 0.3096, 0.1403], ["W", 0.8625, 0.9768, 0.0713], ["S", 0.5292, 0.644, 0.0002], ["S", 0.5272, 0.6401, 0.1397], ["W", 0.6943, 0.1425, 0.0721], ["S", 0.3617, 0.8062, 0.0037], ["S", 0.3602, 0.809, 0.1415], ["W", 0.8604, 0.4758, 0.071], ["S", 0.5285, 0.1424, 0.0016], ["S", 0.5273, 0.1436, 0.1418], ["W", 0.0274, 0.8082, 0.0707], ["S", 0.6949, 0.4757, 0.9999], ["S", 0.6942, 0.4761, 0.141], ["W", 0.0268, 0.3088, 0.0694], ["S", 0.6958, 0.9771, 0.0025], ["S", 0.696, 0.9761, 0.1425], ["O", 0.1123, 0.715, 0.7589], ["La", 0.2538, 0.9561, 0.748], ["Sc", 0.7176, 0.2977, 0.4456], ["O", 0.4646, 0.0076, 0.4095], ["Sc", 0.6454, 0.3078, 0.5788], ["Sc", 0.6419, 0.9725, 0.8081], ["O", 0.3614, 0.5455, 0.8398], ["Sc", 0.6723, 0.3304, 0.8056], ["O", 0.9532, 0.8806, 0.5256], ["O", 0.3228, 0.4898, 0.3343], ["Sc", 0.5775, 0.7725, 0.482], ["O", 0.9496, 0.6803, 0.6142], ["O", 0.6079, 0.1394, 0.8559], ["O", 0.8986, 0.7504, 0.8602], ["O", 0.7361, 0.9704, 0.461], ["La", 0.1821, 0.5599, 0.2732], ["O", 0.684, 0.8735, 0.3245], ["La", 0.7156, 0.649, 0.5959], ["O", 0.7572, 0.8755, 0.7985], ["Sc", 0.8636, 0.8918, 0.31], ["Sc", 0.7361, 0.1599, 0.6779], ["O", 0.5244, 0.2727, 0.4138], ["Sc", 0.7569, 0.5964, 0.435], ["Sc", 0.1108, 0.1607, 0.6982], ["O", 0.1856, 0.6424, 0.3671], ["La", 0.2796, 0.3281, 0.541], ["O", 0.4211, 0.2371, 0.5628], ["O", 0.4434, 0.8405, 0.5091], ["O", 0.3985, 0.5723, 0.606], ["O", 0.1047, 0.3229, 0.4033], ["Sc", 0.7339, 0.5269, 0.3048], ["O", 0.5781, 0.4239, 0.8493], ["O", 0.9607, 0.0542, 0.3716], ["O", 0.2461, 0.0468, 0.8431], ["O", 0.1917, 0.8878, 0.3694], ["O", 0.2048, 0.6211, 0.4862], ["O", 0.246, 0.0866, 0.6662], ["O", 0.3828, 0.4876, 0.4631], ["La", 0.6797, 0.6404, 0.799], ["Sc", 0.312, 0.6771, 0.5682], ["O", 0.3838, 0.6482, 0.7249], ["O", 0.8978, 0.4185, 0.8532], ["O", 0.4006, 0.8397, 0.6248], ["O", 0.6206, 0.4315, 0.6395], ["Sc", 0.5244, 0.6654, 0.328], ["O", 0.5602, 0.1404, 0.637], ["O", 0.1847, 0.7059, 0.8714], ["O", 0.5393, 0.8469, 0.8832], ["O", 0.4068, 0.8837, 0.7946], ["O", 0.8164, 0.4644, 0.3824], ["O", 0.4307, 0.7131, 0.2564], ["O", 0.1108, 0.4667, 0.7454], ["La", 0.1159, 0.9129, 0.5944], ["Sc", 0.9615, 0.2844, 0.5784], ["La", 0.0702, 0.9583, 0.4365], ["O", 0.9525, 0.5568, 0.2854], ["O", 0.9488, 0.9751, 0.6325], ["Sc", 0.8311, 0.9311, 0.7094], ["Sc", 0.562, 0.9896, 0.5715], ["O", 0.6814, 0.6727, 0.4917], ["Sc", 0.2658, 0.6532, 0.7924], ["O", 0.1272, 0.5351, 0.6091], ["O", 0.5472, 0.0016, 0.2907], ["Sc", 0.0242, 0.6814, 0.363], ["O", 0.0218, 0.964, 0.7465], ["Sc", 0.8518, 0.9784, 0.5544], ["La", 0.4236, 0.1114, 0.3276], ["Sc", 0.6234, 0.9736, 0.3815], ["Sc", 0.4457, 0.2618, 0.6724], ["O", 0.2907, 0.2227, 0.3303], ["Sc", 0.1078, 0.2263, 0.3248], ["Sc", 0.9861, 0.6415, 0.8354], ["O", 0.4722, 0.7518, 0.4008], ["O", 0.9029, 0.3284, 0.4922], ["Sc", 0.4092, 0.1285, 0.4841], ["Sc", 0.9235, 0.1799, 0.4406], ["O", 0.1099, 0.2204, 0.7985], ["La", 0.3468, 0.309, 0.8167], ["O", 0.8122, 0.5407, 0.7741], ["Sc", 0.524, 0.7704, 0.6679], ["O", 0.9753, 0.6949, 0.4489], ["O", 0.6947, 0.6721, 0.2605], ["O", 0.6401, 0.8325, 0.5765], ["O", 0.6001, 0.1565, 0.5133], ["O", 0.4833, 0.2282, 0.7562], ["Sc", 0.3998, 0.3622, 0.3974], ["La", 0.9468, 0.5287, 0.6929], ["O", 0.0257, 0.0437, 0.2586], ["O", 0.7824, 0.1027, 0.5948], ["La", 0.9798, 0.9966, 0.8457], ["Sc", 0.2479, 0.476, 0.6761], ["Sc", 0.3045, 0.8211, 0.437], ["Sc", 0.8421, 0.3409, 0.3146], ["O", 0.0136, 0.3265, 0.2822], ["O", 0.7725, 0.1915, 0.3828], ["O", 0.5953, 0.5345, 0.3664], ["O", 0.8387, 0.3567, 0.616], ["O", 0.7348, 0.4558, 0.5059], ["O", 0.2706, 0.1893, 0.4573], ["O", 0.245, 0.9292, 0.4996], ["Sc", 0.9577, 0.2774, 0.7883], ["La", 0.9832, 0.5633, 0.5276], ["O", 0.6647, 0.3275, 0.2826], ["Sc", 0.248, 0.5249, 0.4163], ["O", 0.1262, 0.2905, 0.6263], ["O", 0.0118, 0.1645, 0.5184], ["O", 0.6454, 0.9589, 0.7123], ["O", 0.9178, 0.1518, 0.7127], ["O", 0.3208, 0.3419, 0.7099], ["O", 0.6845, 0.7265, 0.6906], ["O", 0.8357, 0.1192, 0.8457], ["O", 0.7916, 0.292, 0.7454], ["La", 0.3623, 0.9347, 0.8866], ["O", 0.8706, 0.7392, 0.3531], ["H", 0.6218, 0.0123, 0.2647], ["H", 0.0983, 0.0339, 0.239], ["H", 0.4684, 0.8144, 0.2608], ["H", 0.6538, 0.6727, 0.2226], ["H", 0.3972, 0.5992, 0.8762], ["H", 0.697, 0.1582, 0.874], ["H", 0.9077, 0.387, 0.8921], ["H", 0.6064, 0.8519, 0.9121]]}, "definitions": "The barrier for holes is the channel's valence edge less the insulator's, and that for electrons is the insulator's conduction edge less the channel's. By our own rule, the glass's valence edge passes over one filled level for every 20 anions, which in oxides usually puts it 0.2 to 0.7 eV under the highest, and with nitrogen can put it further. Its conduction edge passes over up to as many empty levels that are spread over fewer than ten atoms.", "run_times": ["r²SCAN and HSE06 on the channel in our DFT code, 2 runs (3 to 12 atoms): 22 to 28 s each on 16 vCPUs (AMD EPYC, Intel Xeon).", "melt, quench and vibrations of the glass with PET-MAD, 6 runs (100 atoms): 1,862 to 2,457 s each on 4 vCPUs (AMD EPYC).", "r²SCAN relaxation of the glass in our DFT code, 6 runs (100 atoms): 125 to 607 s each on 16 vCPUs (AMD EPYC, Intel Xeon).", "levels of the glass in our DFT code, once with HSE06 and twice with dielectric-dependent PBE0, 6 runs (100 atoms): 281 to 528 s each on 16 vCPUs (AMD EPYC).", "melt and quench of the film with PET-MAD, 16 runs (122 atoms): 1,379 to 2,052 s each on 4 vCPUs (AMD EPYC, Intel Xeon).", "relaxation of the sheet on the film with PET-MAD and D3, 16 runs (158 atoms): 393 to 631 s each on 4 vCPUs (AMD EPYC).", "r²SCAN+rVV10 relaxation of the stack in our DFT code, 16 runs (158 atoms): 63 to 123 s each on 16 vCPUs (AMD EPYC, Intel Xeon)."]}